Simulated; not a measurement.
{"formula": "Sr3CaHf4O12", "space_group": "Pm", "property": "electronic permittivity and Born charges", "method": {"name": "HSE06 perturbation theory, with the ions held, on the structure from r²SCAN", "program": "dft", "known_error": "In our tests of HSE06 on 19 crystals without moments, the electronic permittivity was typically 2% from the measured one, and at worst 35% too low."}, "notes": ["Those differ slightly, which adds to the error of any difference between the runs, and can by itself fail a check.", "The indices and the reflectance, at normal incidence, hold well below the gap and above the vibrations, and the polarisability is by Clausius and Mossotti's relation. A single permittivity is a mean over directions, and the single index and the reflectance follow from the mean electronic permittivity. The principal indices are listed lowest first, and the birefringence is their spread.", "Tensors have x along a and y in the plane of a and b, and a Born tensor is that of the atom at its site's listed position, with a row for each direction of the field. An element's sites are numbered in the structure's order.", "The structure's stability wasn't tested in HSE06.", "The values leave out spin–orbit coupling.", "The remaining notes are on the crystal's structure and ground state.", "The gap in r²SCAN is typically 20 to 30% too narrow, by our tests."], "caution": "Some of these results are doubtful; see the notes after them.", "structure": {"cell": {"a": 5.718, "b": 8.121, "c": 5.782, "beta": 90.16}, "sites": [["Sr", "1a", 0, 0, 0], ["Sr", "1a", 0.4846, 0, 0.507], ["Sr", "1b", 0.4981, 0.5, 0.4436], ["Ca", "1b", 0.9856, 0.5, 0.9306], ["Hf", "2c", 0.4928, 0.2525, 0.9738], ["Hf", "2c", 0.9938, 0.2519, 0.4712], ["O", "1a", 0.5635, 0, 0.9655], ["O", "1a", 0.9202, 0, 0.4485], ["O", "1b", 0.0655, 0.5, 0.5124], ["O", "1b", 0.3994, 0.5, 0.9856], ["O", "2c", 0.2092, 0.2093, 0.757], ["O", "2c", 0.2846, 0.2158, 0.2631], ["O", "2c", 0.7085, 0.2872, 0.6882], ["O", "2c", 0.7877, 0.3009, 0.1794]], "relaxed_in": "r²SCAN", "starting_structure": "a calculated one from the Materials Project"}, "values": {"electronic_permittivity": 3.87, "refractive_index": 1.97, "principal_refractive_indices": [1.964, 1.966, 1.974], "birefringence": 0.01, "reflectance_below_the_gap": 0.106, "electronic_polarisability_Å3_per_formula_unit": 31.3, "electronic_permittivity_tensor": [[3.89, 0, -0.01], [0, 3.86, 0], [-0.01, 0, 3.87]], "born_charges_e": [{"site": "Sr1", "mean": 2.49, "tensor": [[2.56, 0, -0.15], [0, 2.43, 0], [-0.15, 0, 2.47]]}, {"site": "Sr2", "mean": 2.47, "tensor": [[2.51, 0, 0.1], [0, 2.46, 0], [0.1, 0, 2.45]]}, {"site": "Sr3", "mean": 2.48, "tensor": [[2.53, 0, 0.08], [0, 2.48, 0], [0.1, 0, 2.44]]}, {"site": "Ca", "mean": 2.45, "tensor": [[2.5, 0, -0.13], [0, 2.41, 0], [-0.15, 0, 2.45]]}, {"site": "Hf1", "mean": 5.49, "tensor": [[5.49, 0.37, -0.29], [-0.31, 5.47, 0.08], [0.14, 0.1, 5.5]]}, {"site": "Hf2", "mean": 5.5, "tensor": [[5.52, -0.4, 0.23], [0.22, 5.5, 0.2], [-0.19, 0.04, 5.48]]}, {"site": "O1", "mean": -2.66, "tensor": [[-1.98, 0, -0.01], [0, -4.22, 0], [-0.06, 0, -1.78]]}, {"site": "O2", "mean": -2.65, "tensor": [[-1.97, 0, 0.04], [0, -4.19, 0], [0.08, 0, -1.8]]}, {"site": "O3", "mean": -2.67, "tensor": [[-1.96, 0, 0.01], [0, -4.28, 0], [0.08, 0, -1.77]]}, {"site": "O4", "mean": -2.64, "tensor": [[-1.95, 0, -0.03], [0, -4.2, 0], [-0.1, 0, -1.77]]}, {"site": "O5", "mean": -2.66, "tensor": [[-3.03, -0.03, -1.17], [-0.01, -1.87, 0.08], [-1.19, 0.07, -3.08]]}, {"site": "O6", "mean": -2.67, "tensor": [[-3.03, 0, 1.18], [0.01, -1.86, 0.06], [1.23, 0.06, -3.11]]}, {"site": "O7", "mean": -2.67, "tensor": [[-3.06, 0.01, 1.21], [0, -1.86, 0.08], [1.21, 0.06, -3.08]]}, {"site": "O8", "mean": -2.63, "tensor": [[-2.99, 0.01, -1.12], [0, -1.83, 0.06], [-1.15, 0.08, -3.06]]}]}, "ground_state": {"method": "r²SCAN", "program": "dft", "energy_above_hull_meV_per_atom": 8, "magnetic_order": "none"}, "notes_on_the_results": {"notes": ["The field's k-mesh was a little too coarse. So HSE06's response is corrected by two thirds of the change that r²SCAN shows from that mesh to a converged one, since HSE06's electronic permittivity changed by about that share in our tests. Uncorrected, the mean electronic permittivity is 3.82."]}, "run_times": {"this_property": ["HSE06 single point (20 atoms, 8 k-points): 12 s on 16 vCPUs (AMD EPYC).", "HSE06 DFPT permittivity and Born charges with their ground state (20 atoms, 8 k-points): 7.2 min on 16 vCPUs (Intel Xeon).", "r²SCAN DFPT permittivity and Born charges with their ground state (20 atoms, 8 k-points): 2.4 min on 4 vCPUs (AMD EPYC).", "r²SCAN DFPT permittivity and Born charges with their ground state (20 atoms, 36 k-points, further k-points of its own for the field's response): 27 s on 16 vCPUs (AMD EPYC).", "Together these used 2.3 vCPU-hours."]}}